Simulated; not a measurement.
{"material": "amorphous Sb₃₄Te₆₆", "family": "selector and phase-change alloys", "design": {"base": "Te", "second": "Sb", "second_percent": 34, "third": null, "third_percent": 0, "fourth": null, "fourth_percent": 0}, "nominal_atomic_percent": {"Sb": 34.0, "Te": 66.0}, "method": "One cell of this glass, which learned potentials quenched from the melt and DFT then relaxed. One cell's values scatter about the glass's. The melts were cooled under a load, which was chosen to bring six trial glasses near their measured densities. So fast a quench leaves more disorder than a real glass has, and the composition may really crystallise or unmix. VASP then calculated the cells in r²SCAN+rVV10 at one k-point, without spin. A cell counts as relaxed if no force is over 0.15 eV/Å. A learned potential proposes how the ions follow a strain or a field, and directions in which it slides are pinned. That can leave one cell's modulus a fifth too high. The moduli are Voigt's averages, an upper bound. Neighbours are counted within 0.4 Å of the sum of their covalent radii but not across four-membered rings, and their means are over the atoms. The mean bond length averages each kind of bond's median. The formation energy is from the elements' crystals and molecules, whose runs had their own cutoff and k-meshes, with no correction. The electrons' responses are plain r²SCAN's. The spectrum is of independent electrons on a finer mesh, with the empty bands raised by HSE06's shift. Tauc's line is fitted where α is 100,000 to 400,000 per cm. The index is at 1550 nm, from that spectrum alone. The index leaves out the defects' absorption, below the Tauc gap or under 0.25 eV in r²SCAN. A nearly gapless cell's index can be a fifth from the others'.", "check_against_measurements": {"summary": "Against measurements on chalcogenide films and glasses, this method's mean error, and its root-mean-square error in a change, were: density 3% low and 4% (32 cases, and 1 with no value); Young's modulus 14% low and 20% (32 cases); index 7% high and 11% (18 cases); dielectric constant κ 4% high and 24% (8 cases, and 2 with no value); Tauc gap 22% low and 29% (27 cases). Over amorphous materials of all sorts, they were 1% high and 2% for 50 bond lengths, and 1% high and 13% for 53 coordination numbers. Between like materials the Tauc gap did no better than predicting no change. There were too few cases to judge dielectric constant κ. No formation energy or thermal conductivity was compared.", "properties": {"density": {"bar": "met", "least_change_taken_as_resolved": "10%"}, "Young's modulus": {"bar": "missed, with an error in a change of 20%, against a bar of 13% and 44% for predicting no change", "least_change_taken_as_resolved": "22%"}, "refractive index": {"bar": "missed, with an error in a change of 11%, against a bar of 3.5% and 22% for predicting no change", "least_change_taken_as_resolved": "13%"}, "mean bond length": {"bar": "missed, with an error in a change of 2.7% among films, against a bar of 2% and 22% for predicting no change", "least_change_taken_as_resolved": "4%"}, "mean coordination number": {"bar": "missed, with an error in a change of 13% (15% among films), against a bar of 10% and 69% for predicting no change", "least_change_taken_as_resolved": "17%"}}, "failed": {"Tauc gap, between like materials": "an error in a change of 29%, against a bar of 9% and 24% for predicting no change"}}, "atoms_in_the_cell": {"Sb": 34, "Te": 66}, "density_g_per_cm3": 6.05, "youngs_modulus_gpa": 26.925, "mean_coordination": 2.6, "mean_bond_length_angstrom": 2.918, "formation_energy_ev_per_atom": 0.004, "bulk_modulus_gpa": 20.239, "shear_modulus_gpa": 10.532, "failures": [], "structure_from_the_learned_potential": {"cubic_cell_side_angstrom": 14.961, "positions_angstrom": {"Sb": [[1.092, 5.473, 13.083], [7.338, 6.498, 5.231], [10.253, 5.296, 11.892], [9.194, 11.397, 10.899], [11.799, 10.404, 7.587], [6.749, 13.072, 10.985], [4.622, 6.944, 2.269], [2.5, 8.554, 5.392], [0.806, 5.043, 4.371], [1.652, 1.966, 9.319], [11.718, 6.452, 4.549], [12.464, 9.6, 14.294], [6.957, 2.177, 4.397], [8.813, 6.049, 1.153], [9.789, 14.594, 1.349], [10.067, 6.892, 9.159], [1.23, 10.139, 8.933], [12.822, 5.699, 0.444], [1.545, 10.094, 13.85], [14.756, 13.764, 6.399], [6.766, 9.8, 14.588], [6.439, 13.612, 6.342], [2.811, 3.208, 0.852], [5.667, 10.875, 3.47], [13.388, 2.672, 12.039], [14.224, 13.57, 14.616], [9.425, 0.932, 12.125], [6.301, 2.438, 9.69], [3.326, 12.236, 12.866], [5.585, 1.386, 13.537], [5.684, 5.76, 13.326], [3.472, 8.269, 9.505], [11.713, 14.418, 9.135], [10.066, 10.295, 3.812]], "Te": [[2.382, 2.467, 3.768], [13.721, 12.393, 8.828], [5.427, 1.315, 6.775], [2.373, 12.5, 10.249], [9.726, 8.622, 6.177], [5.885, 6.14, 9.87], [14.018, 8.199, 7.433], [14.598, 8.316, 0.684], [13.227, 4.178, 3.515], [7.707, 8.111, 10.541], [0.102, 3.268, 14.784], [7.216, 10.292, 7.416], [11.153, 7.729, 1.612], [8.026, 1.867, 1.336], [12.136, 5.504, 7.322], [9.266, 11.243, 13.981], [1.978, 6.256, 8.131], [14.252, 0.334, 10.711], [8.438, 7.367, 13.362], [5.492, 10.482, 12.02], [1.009, 0.019, 3.63], [13.938, 0.669, 1.819], [11.09, 13.31, 11.729], [1.85, 5.965, 1.871], [3.323, 0.267, 0.293], [1.428, 0.032, 13.181], [9.441, 4.716, 3.801], [14.227, 11.206, 12.547], [5.993, 4.586, 0.983], [3.014, 9.525, 2.828], [5.271, 11.932, 0.884], [12.687, 6.676, 12.684], [5.344, 8.336, 6.575], [1.375, 8.229, 11.446], [11.165, 2.899, 10.318], [2.069, 11.163, 6.326], [5.19, 12.098, 8.476], [4.826, 5.228, 4.758], [3.428, 3.928, 12.719], [9.673, 12.408, 8.019], [9.111, 0.623, 5.433], [11.662, 0.787, 14.496], [10.242, 3.441, 6.746], [4.129, 7.938, 14.44], [7.363, 8.347, 2.725], [4.281, 13.315, 4.495], [5.949, 0.183, 2.658], [2.221, 14.802, 7.344], [10.422, 3.97, 14.766], [14.124, 11.63, 3.146], [11.92, 12.117, 5.066], [7.559, 3.362, 12.166], [11.77, 8.961, 10.18], [1.302, 12.167, 1.09], [8.247, 12.392, 3.727], [3.585, 3.965, 8.067], [14.525, 8.023, 4.677], [7.934, 4.699, 7.899], [14.849, 3.072, 7.367], [0.055, 4.493, 10.596], [13.086, 1.133, 6.554], [12.07, 11.8, 1.24], [4.45, 0.573, 11.038], [8.256, 0.373, 9.464], [7.458, 14.141, 13.688], [11.251, 0.728, 3.541]]}}, "structure_relaxed_by_dft": {"cubic_cell_side_angstrom": 15.107, "positions_angstrom": {"Sb": [[1.259, 5.34, 13.191], [7.257, 6.667, 5.167], [10.455, 5.412, 12.121], [9.552, 11.326, 10.722], [11.913, 10.566, 7.477], [6.825, 13.141, 11.005], [4.545, 7.137, 2.048], [2.657, 8.619, 5.181], [0.672, 5.253, 4.584], [1.493, 1.833, 9.452], [11.777, 6.372, 4.879], [12.474, 9.74, 14.486], [6.802, 2.551, 4.871], [9.089, 6.231, 1.29], [9.679, 14.753, 1.281], [10.197, 6.883, 9.305], [1.161, 10.189, 8.642], [13.114, 5.928, 0.495], [1.311, 10.055, 13.276], [14.952, 13.79, 6.335], [7.005, 10.172, 14.676], [6.412, 14.029, 6.577], [2.878, 3.375, 1.073], [5.793, 11.148, 3.662], [13.48, 2.481, 12.21], [14.419, 13.758, 14.67], [9.638, 0.858, 12.159], [6.649, 2.595, 9.661], [3.54, 13.202, 13.177], [6.105, 1.426, 13.956], [5.661, 5.762, 13.324], [3.138, 8.269, 9.597], [11.955, 14.814, 9.175], [9.998, 10.323, 3.87]], "Te": [[2.224, 2.53, 3.863], [13.785, 12.488, 8.741], [5.137, 1.47, 6.923], [2.106, 12.044, 11.085], [9.676, 8.68, 6.274], [5.961, 6.124, 9.74], [14.275, 8.28, 7.654], [14.841, 8.553, 0.431], [13.311, 4.243, 3.668], [7.619, 8.254, 10.569], [0.188, 3.319, 15.003], [7.195, 10.362, 7.405], [11.442, 7.857, 1.896], [8.018, 2.009, 1.158], [12.204, 5.465, 7.663], [9.498, 11.325, 14.056], [1.968, 6.231, 8.016], [14.441, 0.178, 10.77], [8.634, 7.448, 13.12], [5.476, 10.848, 12.328], [0.989, 0.033, 3.556], [14.006, 0.644, 1.77], [11.258, 13.431, 11.715], [1.727, 6.147, 2.098], [3.59, 0.499, 0.622], [1.722, 0.413, 13.584], [9.398, 4.82, 3.798], [13.979, 11.27, 12.53], [6.043, 4.802, 0.872], [3.174, 9.799, 2.702], [5.68, 12.204, 1.042], [12.802, 6.927, 12.913], [5.176, 8.393, 6.738], [0.781, 8.041, 11.212], [11.374, 2.621, 10.332], [2.086, 11.193, 6.133], [5.237, 12.234, 8.525], [5.008, 4.924, 4.548], [3.584, 3.744, 12.897], [9.698, 12.414, 8.017], [9.313, 0.559, 5.659], [11.601, 0.72, 14.571], [10.315, 2.967, 6.83], [3.996, 7.898, 14.428], [7.331, 8.464, 2.909], [4.39, 13.669, 4.562], [6.073, 0.524, 2.92], [2.102, 14.58, 7.774], [10.663, 4.211, 15.004], [14.464, 11.687, 2.991], [12.163, 12.029, 4.894], [7.781, 3.35, 12.274], [11.648, 9.233, 10.268], [1.357, 12.224, 0.748], [8.404, 12.574, 4.035], [3.623, 4.08, 8.67], [14.531, 8.064, 4.863], [8.101, 4.505, 8.044], [15.094, 2.982, 7.323], [15.105, 4.346, 10.829], [13.295, 1.049, 6.618], [12.385, 12.124, 1.193], [4.726, 0.021, 11.376], [8.33, 0.329, 9.349], [7.709, 14.164, 13.759], [11.201, 0.676, 3.515]]}}, "run_times": ["melt and quench on a learned NEP in LAMMPS, and an anneal on PET-MAD-S 1.6, 6 runs (100 atoms): 975 to 1,348 s each on 4 vCPUs (AMD EPYC).", "r²SCAN+rVV10 relaxation in VASP, 6 runs (100 atoms): 691 to 2,427 s each on 16 vCPUs (AMD EPYC, Intel Xeon).", "r²SCAN response to a field in VASP, with no result, 3 runs: 6,711 to 9,526 s each on 16 vCPUs (AMD EPYC, Intel Xeon).", "r²SCAN+rVV10 elastic constants in VASP, 6 runs (100 atoms): 945 to 2,268 s each on 16 vCPUs (AMD EPYC, Intel Xeon).", "HSE06 levels in VASP, 4 runs (100 atoms): 218 to 296 s each on 16 vCPUs (AMD EPYC).", "r²SCAN optical spectrum in VASP, 4 runs (100 atoms): 473 to 1,050 s each on 16 vCPUs (AMD EPYC, Intel Xeon).", "r²SCAN response to a field in VASP (100 atoms): 4,289 s on 16 vCPUs (Intel Xeon)."]}